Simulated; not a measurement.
{"property": "capture of carriers at a defect's level", "host": "diamond", "formula": "C", "space_group": "Fd-3m", "defect": "Al on a site of C next to Si on a site of C", "symbol": "Al_C–Si_C", "level": "(0/-1)", "series": ["Capture at the levels of Al_C–Si_C in diamond", "Capture at the (0/-1) level of Al_C in diamond, alone and with a neighbouring defect", "Capture at the (0/-1) level of Si_C in diamond, alone and with a neighbouring defect"], "method": "Every value is calculated by DFT, and not measured, in our plane-wave PAW DFT code. Each is under its method's name: the screened hybrid HSE06; DD-r²SCAN, which is r²SCAN with a share of 1/ε∞ = 0.173 of unscreened exact exchange; the middle-range hybrid HISS; or plain r²SCAN, whose gap is too narrow. The cell has 216 sites, on r²SCAN's lattice, with a shifted 2×2×2 k-mesh and smooth cutoffs centred on 390 eV (HSE06, DD-r²SCAN, HISS and r²SCAN). Each charge's start came from a search of many sites, shapes and spins in r²SCAN and HSE06, on an earlier build. HSE06 relaxed those starts. To find two states that a downhill path joins, one charge's structure is then given the other charge and relaxed. Each method relaxed both states at those spins, and followed each along the line through the minima, with closed shells kept unpolarised. Lower electronic states were searched for at both minima's structures, and not at the other points. The points take a looser SCF tolerance than the default, which moved a test's energy by under 0.2 meV. Where the carrier leaves its orbital on the defect, the difference of the two curves is extended as a straight line. Levels have Kumagai and Oba's correction (Phys. Rev. B 89, 195205), and count from that method's own band edges. Cross-sections follow Alkauskas, Yan and Van de Walle (Phys. Rev. B 90, 075202), on each method's anharmonic curves. All take HSE06's electron–phonon coupling with the bands within 26 meV of the edge, uncorrected for the cell's charge, and a point charge's Sommerfeld factor at HSE06's harmonic mean mass. That analysis is by our own code. There is no spin–orbit coupling, dispersion term, vibrational entropy or narrowing of the gap by vibrations.", "lab_check": {"result": "This kind missed most of the marks that were set before it was compared with measurements. Only its levels passed. The figures are HSE06's, mostly for Si, Ge and GaN, and no gate oxide or silicon nitride was checked.", "levels": "Passed in HSE06 and DD-r²SCAN, and missed in the other two. 55 of 57 were found, and missed by 0.13 eV on average (10% of the gap), and by up to 0.67. DD-r²SCAN's missed by 0.13, HISS's by 0.18 and r²SCAN's by 0.28. Differences within a host missed by 0.14 eV, which is 90% of their mean size, though those over 0.2 eV had the right sign in 93% of pairs. The only three in oxides (Ga₂O₃ and ZnO) were all about 0.4 eV too shallow (34 to 71% of their depth). HSE06's gaps of GaN and AlN are 8% too narrow, and the other hybrids' 5 to 16% too wide. Oxides' gaps may be further off.", "relaxation_energies": "Missed. 20 were too large by 0.17 eV on average (53% of the measured mean), as an offset and not a factor, and the other hybrids' were larger still. In GaN about 0.07 eV of that comes from how the measured ones are defined. Changes within a host were good to 28%, and those over 0.1 eV had the right sign in 96% of pairs. Ten phonon energies were 37% too low, largely as they leave out the ions beyond the cell.", "light": "Missed. All 16 energies were too low, by 0.45 eV on average (17%; DD-r²SCAN's missed by 12% and HISS's by 11%) and by up to 1.3 in ZnO, though changes over 0.2 eV within a host all had the right sign. Ten widths in GaN were within 11% on average, but their order was unreliable.", "cross_sections": "Missed badly. 30 of 44 got a value. The 16 that release under three times their relaxation energy were off by a median factor of 10, and by up to 10⁵. The other 14 were off by a median factor of about 6,000, and by up to 10¹⁰ or more, nearly all too low, as were all 7 at attractive centres.", "barriers": "Missed. The cross-sections' own had a value for only 11, which missed by 0.02 eV on average, or as much as their size. Of the 16 classical barriers on the curves, 8 were under 0.1 eV, and the rest were 0.12 to 2.3 eV. So a high barrier or a small cross-section here doesn't show that the real capture is slow."}, "known_error": "A random sample, of 69 levels of 25 defects, was repeated in HSE06 in a cell about twice as large, at one k-point. In gaps over 2 eV the levels moved by 0.3% of the gap on average, the relaxation energies by 1.5% of their mean and the barriers by 5% of theirs. In narrower gaps those were 1.3%, 7% and 27%, the last mostly in a few cases. Cross-sections typically moved under twofold, but at worst by over 10⁵ (in Ge). By the later, fuller set of those repeats, about one in nine distances between the minima, and one in seven Huang–Rhys factors, moved by 10% or more. Searching 26 crossings in all coordinates changed their barriers by about 20% of their mean, and lowered 5 by over 0.1 eV. In a small cell, VASP's HSE06 repeated 172 sums of the two relaxation energies to 0.3% of their mean in the wider gaps, and to 0.5% in the narrower. In one more it ended in another electronic state, and was 55% higher. A barrier that rests on an extended curve is rough. Searching 61 defects again, with three times the random moves, found a lower state at 7 of their 183 stable charges (4%).", "definitions": "Q is the mass-weighted distance along the straight line from the higher charge's minimum (x = 0) to the lower's (x = 1). A charge's relaxation energy is its energy at the other's structure above its own minimum. Its phonon energy is from the cell's curvature along Q about that minimum, and its Huang–Rhys factor counts the phonons in its relaxation. A barrier on the curves is the least classical energy at which the two states meet, with the carrier at its band's edge. Tunnelling or a crossing off the line can make a real activation energy far lower, and a repulsive centre's field adds to it. Marcus's is (released − λ)²/4λ, for the mean relaxation energy λ, where the two are within twofold. A capture is inverted if it releases more than the final charge's relaxation energy. Light's energies are vertical ones, between the level and that band's edge. They're given where they lie in the gap and both charges keep the carrier on the defect, and don't show that it glows. A width is at half height, for a Gaussian. It takes one vibration along the line for all those in the cell, and so is narrower than they would give wherever soft and stiff ones both take part. A cross-section is for direct capture by many phonons alone, into one final structure, and is the coefficient over √(3kT/m), with the density-of-states mass. It leaves out capture through excited or hydrogen-like states, other vibrations, Auger capture and light, so a real one can be far larger. The carrier is taken to be in its band, though many oxides trap holes by themselves. A host's atom between the sites, with an empty site beside it, has sometimes just swung aside by about 1 Å, with its bonds whole. A small v is a vacancy.", "band_gap_eV": {"HSE06": 5.29, "DD-r²SCAN": 5.59, "HISS": 6.02, "r²SCAN": 4.36}, "level_above_valence_band_eV": {"HSE06": 3.07, "DD-r²SCAN": 3.27, "HISS": 3.4, "r²SCAN": 2.67}, "distance_between_the_minima_u½Å": {"HSE06": 1.79, "DD-r²SCAN": 1.86, "HISS": 1.73, "r²SCAN": 1.88}, "longest_move_of_an_atom_Å": {"HSE06": 0.27, "DD-r²SCAN": 0.29, "HISS": 0.27, "r²SCAN": 0.29}, "states": [{"charge": 0, "net_spin_μB": 1, "structure_in_HSE06": "One Al lies 0.66 Å from a 4-fold site of C, with 6 C at 1.74 to 2.10 Å and 1 Si at 2.14 Å. One Si lies on a 4-fold site of C, with 3 C at 1.74 Å and 1 Al at 2.14 Å. Those two atoms are 2.14 Å apart.", "relaxation_energy_eV": {"HSE06": 0.52, "DD-r²SCAN": 0.57, "HISS": 0.55, "r²SCAN": 0.54}, "phonon_energy_meV": {"HSE06": 39, "DD-r²SCAN": 39, "HISS": 40, "r²SCAN": 38}, "Huang_Rhys_factor": {"HSE06": 14.0, "DD-r²SCAN": 14.0, "HISS": 14.0, "r²SCAN": 14.0}}, {"charge": -1, "net_spin_μB": 0, "structure_in_HSE06": "One Al lies 0.38 Å from a 4-fold site of C, with 6 C at 1.75 to 2.30 Å and 1 Si at 2.02 Å. One Si lies on a 4-fold site of C, with 3 C at 1.72 Å and 1 Al at 2.02 Å. Those two atoms are 2.02 Å apart.", "relaxation_energy_eV": {"HSE06": 0.71, "DD-r²SCAN": 0.76, "HISS": 0.75, "r²SCAN": 0.72}, "phonon_energy_meV": {"HSE06": 47, "DD-r²SCAN": 47, "HISS": 50, "r²SCAN": 45}, "Huang_Rhys_factor": {"HSE06": 15.0, "DD-r²SCAN": 16.0, "HISS": 15.0, "r²SCAN": 16.0}}], "electron_capture": {"reaction": "Al_C–Si_C(0) + e⁻ → Al_C–Si_C(-1)", "centre": "neutral", "energy_released_eV": {"HSE06": 2.22, "DD-r²SCAN": 2.31, "HISS": 2.61, "r²SCAN": 1.68}, "Marcus's_barrier_eV": {"HSE06": 1.04, "DD-r²SCAN": 1.02, "HISS": 1.48, "r²SCAN": 0.45}, "emitted_light_eV": {"HSE06": 1.51, "DD-r²SCAN": 1.55, "HISS": 1.86, "r²SCAN": 0.97}, "its_width_at_0_K_eV": {"HSE06": 0.41, "DD-r²SCAN": 0.42, "HISS": 0.44, "r²SCAN": 0.39}, "absorbed_light_that_frees_the_carrier_eV": {"HSE06": 2.75, "DD-r²SCAN": 2.88, "HISS": 3.16, "r²SCAN": 2.22}, "doubts_on_the_cross_section": "In HSE06 the capture releases over three times its relaxation energy, where one vibration gives far too little, and other routes usually take over.", "direct_multiphonon_cross_section_at_300_K_cm²": {"HSE06": 2.2e-24, "DD-r²SCAN": 1.2e-24, "HISS": "under 1e-24", "r²SCAN": 1.2e-19}, "in_HSE06": {"coupling_eV_per_u½Å": 0.019, "coupling_taken_at": "Al_C–Si_C(-1)", "Sommerfeld_factor_at_300_K": 1.0, "coefficient_at_300_K_cm³_per_s": 3.8e-17, "cross_section_cm²": {"150 K": "under 1e-24", "450 K": 5e-23}, "its_activation_energy_near_300_K_eV": 0.18}}, "hole_capture": {"reaction": "Al_C–Si_C(-1) + h⁺ → Al_C–Si_C(0)", "centre": "attractive", "energy_released_eV": {"HSE06": 3.07, "DD-r²SCAN": 3.27, "HISS": 3.4, "r²SCAN": 2.67}, "barrier_on_the_curves_eV": {"HSE06": "over 2.5", "DD-r²SCAN": "over 2.5", "HISS": "over 2.5", "r²SCAN": "over 2.5"}, "Marcus's_barrier_eV": {"HSE06": 2.43, "DD-r²SCAN": "over 2.5", "HISS": "over 2.5", "r²SCAN": 1.67}, "emitted_light_eV": {"HSE06": 2.55, "DD-r²SCAN": 2.71, "HISS": 2.85, "r²SCAN": 2.14}, "its_width_at_0_K_eV": {"HSE06": 0.3, "DD-r²SCAN": 0.3, "HISS": 0.32, "r²SCAN": 0.29}, "absorbed_light_that_frees_the_carrier_eV": {"HSE06": 3.78, "DD-r²SCAN": 4.03, "HISS": 4.16, "r²SCAN": 3.39}, "doubts_on_the_cross_section": "In HSE06 the capture releases over three times its relaxation energy, where one vibration gives far too little, and other routes usually take over. An attractive centre often captures much faster through its hydrogen-like states.", "direct_multiphonon_cross_section_at_300_K_cm²": {"HSE06": "under 1e-24", "DD-r²SCAN": "under 1e-24", "HISS": "under 1e-24", "r²SCAN": "under 1e-24"}, "in_HSE06": {"coupling_eV_per_u½Å": 0.023, "coupling_taken_at": "Al_C–Si_C(0)", "Sommerfeld_factor_at_300_K": 16.0}}, "agreement_between_methods": {"the_level_lies": {"in the gap's upper half": "HSE06, DD-r²SCAN, HISS and r²SCAN"}, "the_lower_barrier_on_the_curves_is": {"the electron's": "HSE06, DD-r²SCAN, HISS and r²SCAN"}, "the_electron's_capture_is": {"inverted": "HSE06, DD-r²SCAN, HISS and r²SCAN"}, "the_hole's_capture_is": {"inverted": "HSE06, DD-r²SCAN, HISS and r²SCAN"}, "range_of_λ_among_the_hybrids_as_percent_of_its_mean": 7}, "atoms_in_HSE06": {"orbital_that_takes_the_carrier": "By Löwdin's projections at x = 0.5 and one k-point, which can make like atoms differ, it has 41% on Si1 (mostly p), 14% on Al1 (mostly p), 6% on C4 (mostly p), 6% on C5 (mostly p) and 6% on C6 (mostly p), and 2% on the half of the atoms that is furthest from the defect.", "bonds_and_near_distances_that_change_most_Å_from_0_to_-1": ["C7–Al1 2.096 → 2.302", "C9–Al1 2.096 → 2.302", "C8–Al1 2.096 → 2.302", "Al1–Si1 2.144 → 2.019", "C7–C6 1.557 → 1.506", "C9–C4 1.557 → 1.506"], "columns": "atom | place at x = 0, in Å from the defect's middle | move to x = 1, in Å | moments at x = 0 and 1, in μB", "nearest_atoms": ["Al1 | 0.62 -0.62 0.62 | -0.16 0.16 -0.16 | 0.14 0.00", "Si1 | -0.62 0.62 -0.62 | -0.09 0.09 -0.09 | 0.31 0.00", "C1 | -1.63 -0.36 -1.63 | -0.04 0.01 -0.04 | 0.03 0.00", "C2 | -1.63 1.63 0.36 | -0.04 0.04 -0.01 | 0.03 0.00", "C3 | 0.36 1.63 -1.63 | -0.01 0.04 -0.04 | 0.03 0.00", "C4 | 1.26 -1.26 -0.87 | 0.04 -0.04 0.05 | 0.07 0.00", "C5 | -0.87 -1.26 1.26 | 0.05 -0.04 0.04 | 0.07 0.00", "C6 | 1.26 0.87 1.26 | 0.04 -0.05 0.04 | 0.07 0.00", "C7 | 2.07 -0.18 2.07 | 0.01 -0.02 0.01 | 0.02 0.00", "C8 | 0.18 -2.07 2.07 | 0.02 -0.01 0.01 | 0.02 0.00", "C9 | 2.07 -2.07 0.18 | 0.01 -0.01 0.02 | 0.02 0.00"]}, "curves_in_HSE06": {"columns": "x | Q in u½Å | the cell's energy in eV above its own minimum, of Al_C–Si_C(0) | of Al_C–Si_C(-1). Brackets mark a point that the curve leaves out, as one charge's electrons are changing their state there or before it, and a dash one that wasn't obtained.", "points": ["-1.75 | -3.14 | 2.613 | 5.230", "-1.34 | -2.41 | 1.428 | 3.769", "-0.94 | -1.69 | 0.639 | 2.566", "0.00 | 0.00 | 0.000 | 0.712", "0.25 | 0.45 | 0.034 | 0.414", "0.50 | 0.90 | 0.133 | 0.192", "0.75 | 1.35 | 0.295 | 0.051", "1.00 | 1.79 | 0.524 | 0.000", "1.42 | 2.55 | 1.101 | 0.168", "1.78 | 3.20 | 1.843 | 0.630", "2.14 | 3.83 | 2.841 | 1.425", "2.49 | 4.47 | 4.175 | 2.619"]}, "host_crystal": {"primitive_cell_Å": ["0.0000 1.7799 -1.7799", "-1.7799 -1.7799 0.0000", "0.0000 1.7799 1.7799"], "supercell_matrix": [[-3, 0, 3], [-3, 0, -3], [-3, -6, -3]], "nearest_image_Å": 10.7, "means_over_directions_in_r²SCAN": {"optical_permittivity": 5.78, "static_permittivity": 5.78}, "masses_of_one_band_and_valley_in_HSE06": {"electron": {"density_of_states": 0.48, "harmonic_mean": 0.37}, "hole": {"density_of_states": 0.61, "harmonic_mean": 0.33}}}, "notes_on_the_results": {"notes_with_values_in_HSE06_unless_they_name_another_method": ["In the search for starts this pair at 0 and -1 lay above its separated parts at every Fermi level, so there it isn't bound, and would last only while they can't move."]}, "run_times": ["HSE06 relaxation and search for lower electronic states in our DFT code, 3 runs (216 atoms): 22 to 34 s each on one H100.", "HSE06 in our DFT code: both charges' relaxations, the points of both curves, and the searches for lower electronic states (216 atoms): 170 s on one H100.", "HSE06 relaxation of the perfect supercell, and band edges in the primitive cell, in our DFT code (216 atoms): 9 s on one H200.", "HSE06 electron–phonon couplings with the band edges in our DFT code (216 atoms): 121 s on one H100.", "DD-r²SCAN in our DFT code: both charges' relaxations, the points of both curves, and the searches for lower electronic states (216 atoms): 202 s on one H100.", "DD-r²SCAN relaxation of the perfect supercell, and band edges in the primitive cell, in our DFT code (216 atoms): 15 s on one H200.", "HISS in our DFT code: both charges' relaxations, the points of both curves, and the searches for lower electronic states (216 atoms): 204 s on one H100.", "HISS relaxation of the perfect supercell, and band edges in the primitive cell, in our DFT code (216 atoms): 27 s on one H200.", "r²SCAN in our DFT code: both charges' relaxations, the points of both curves, and the searches for lower electronic states (216 atoms): 889 s on 32 vCPUs (Intel Xeon 6975P-C).", "r²SCAN relaxation of the perfect supercell, and band edges in the primitive cell, in our DFT code (216 atoms): 27 s on 32 vCPUs (Intel Xeon)."]}